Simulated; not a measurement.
{"step": "SiBr* + H* → HBr* + Si*", "face": "Mo₅Si₃(110)", "about": "Part of a network of reactions for the thermal atomic layer deposition of Mo5Si3 on itself. The slab was cut from the crystal at rev-vdW-DF2's lattice (a = 9.661, c = 4.905 Å), and is 6.8 Å thick, with its lowest 39% of atoms held and Si outermost. In rev-vdW-DF2 it had the lowest surface energy of 18 endings of 3 low-index faces that aren't polar, each in its smallest cell, at chemical potentials midway between those of the film's equilibria with its two neighbouring solids. In rev-vdW-DF2's tests of this slab with Cl, CO and an adatom, a finer k-mesh than the energies' moved an energy of adsorption by up to 0.01 eV (0.7%), a wider cell (where the site was the same) by 0.010 eV (0.5%), and more held layers by 0.11 eV (5.8%), where the percentages are of those energies' mean size.", "method": "Plane-wave PAW DFT in our DFT code. rev-vdW-DF2 made the structures and vibrations, from starts that learned potentials proposed, and r²SCAN+rVV10, optB88-vdW and RPBE are single points on those structures. optB88-vdW is close kin to rev-vdW-DF2, so their agreement shows little, and RPBE has no dispersion, so it binds large fragments too weakly. A star marks what is adsorbed. Each fragment is alone in its cell on a clean face, where a film that grows is crowded and rough. Energies are electronic, with no zero-point energy unless they say so. The slab is Mo30Si24, with its lowest 21 atoms held, in a cell of 1.01 nm² by 22.5 Å, with a dipole correction. Its k-mesh is 2×2 shifted for structures and 3×3 for energies, which are extrapolated from a Gaussian smearing of 0.2 eV. Each energy had a search for lower electronic states. rev-vdW-DF2's also tested for a magnet, and the other methods have spin only where it found one. Wavenumbers are with the slab held still, so by the reduced mass the stretch of a bond to one of its atoms is too low, by up to about half where that atom is much the lighter. Reactants and products are each at their lowest found, and apart, from runs that aren't among those timed here. Atoms count as bonded within 1.22 times the sum of their covalent radii plus 0.1 Å, and hollows of different stacking aren't told apart.", "search": "The learned potential PET-MAD began 18 scans and 40 guesses with the bonds half made, and refined the lowest, which it also tried at 24 other places. Another learned potential climbed from 32 copies of the lowest tops. DFT tried 4 of the lowest paths, and a lower one may exist. Moves between sites and conformers are taken to be faster than the step. One calculator jumped between all these structures, which is the likely cause of any warning on its trajectory's energy.", "known_errors": ["Against 15 barriers of small molecules on Ru, Rh, Ir and NiAl, derived from measurements (three are those of functionals that match molecular beams, one of them RPBE), the mean absolute error was 0.41 eV (46% of the mean size) in rev-vdW-DF2, 0.50 (55%) in r²SCAN+rVV10, 0.35 (39%) in optB88-vdW and 0.16 (18%) in RPBE. On average rev-vdW-DF2 put the 7 from the gas 0.56 eV (77%) too low, the 5 splittings on the surface 0.29 eV (31%) too low and the 3 recombinations 0.28 eV (22%) too high. In rev-vdW-DF2, 29 differences between them of over 0.2 eV (0.87 on average) were 58% off, and 86% had the right sign. So rev-vdW-DF2 missed our pass mark (0.2 eV and 25%, with differences under 50% off and 85% right in sign). RPBE met it. Trends between faces are barely tested. No measured case had a halogen, a precursor or a large ligand, or was on Mo or a silicide.", "A random 162 steps were searched again on PET-MAD alone, about three times as hard and from another seed. In rev-vdW-DF2 its top was over 0.1 eV lower (about 14% of a typical barrier) in 24, and that much higher in 11. Only 10 of the lower ones were converged saddles that lead to the products, and those were at most 0.5 eV lower.", "As a test of the program alone, VASP made r²SCAN+rVV10 single points on the same structures for 1099 steps of smaller fragments without spin. Its barriers differed from our DFT code's by a mean 0.004 eV (0.6% of their mean size), and by at most 0.03."], "outcome": "The top is a saddle that was converged on DFT's forces, with a negative curvature along its mode. DFT relaxations from its two sides gave the structures before and after it. Those could stop at 0.05 eV/Å, so either may be a shelf and no true minimum.", "top_above_the_reactants_eV": {"rev-vdW-DF2": 1.87, "r²SCAN+rVV10": 2.14, "optB88-vdW": 1.88, "RPBE": 2.02, "range": "0.27 eV, 14% of their mean size (0.27 eV without RPBE)"}, "reaction_energy_eV": {"rev-vdW-DF2": 1.76, "r²SCAN+rVV10": 1.91, "optB88-vdW": 1.82, "RPBE": 1.72, "range": "0.19 eV, 11% of their mean size (0.15 eV without RPBE)", "signs": "agree"}, "rates": {"about": "By transition-state theory, at kT/h over the highest in free energy of the top and the two sides, with no tunnelling, diffusion or count of equivalent paths. Where two fragments meet, a constant is per site, and is to be multiplied by both coverages. The adsorbate's atoms vibrate harmonically on a rigid slab, with imaginary modes and those under 50 cm⁻¹ raised to that, which understates the entropy of what is loosely bound.", "°C": [200, 300, 400], "forward": {"rev-vdW-DF2_zero_point_change_to_the_top_eV": -0.09, "rev-vdW-DF2_prefactor_over_the_top_at_300_°C_per_s": "1.2e+13", "log10_rate_constant_per_s": {"rev-vdW-DF2": [-5.9, -2.5, -0.2], "r²SCAN+rVV10": [-8.8, -4.9, -2.2], "optB88-vdW": [-6.0, -2.6, -0.2], "RPBE": [-7.6, -3.9, -1.3], "range": [2.9, 2.4, 2.0], "range_without_RPBE": [2.9, 2.4, 2.0]}}, "backward": {"rev-vdW-DF2_zero_point_change_to_the_top_eV": -0.02, "rev-vdW-DF2_prefactor_over_the_top_at_300_°C_per_s": "1.8e+12", "log10_rate_constant_per_s": {"rev-vdW-DF2": [11.3, 11.5, 11.6], "r²SCAN+rVV10": [10.0, 10.4, 10.7], "optB88-vdW": [11.8, 11.9, 12.0], "RPBE": [9.1, 9.7, 10.1], "range": [2.7, 2.2, 1.9], "range_without_RPBE": [1.8, 1.5, 1.3]}}}, "in_rev-vdW-DF2": {"apart": {"SiBr*": "Si to 2 Mo and 1 Si", "H*": "H to 2 Mo", "HBr*": "no bond to the slab", "Si*": "Si to 3 Mo and 3 Si"}, "along_the_path": {"before": {"eV_against_the_top_on_the_structures_mesh": -1.86, "parting_Si1–Br2_Å": 2.23, "forming_Br2–H3_Å": 4.07, "bonded": "Si to 2 Mo and 1 Si; H to 2 Mo"}, "top": {"eV_against_the_top_on_the_structures_mesh": 0.0, "parting_Si1–Br2_Å": 3.06, "forming_Br2–H3_Å": 1.58, "bonded": "Si to 2 Mo and 1 Si"}, "after": {"eV_against_the_top_on_the_structures_mesh": -0.01, "parting_Si1–Br2_Å": 3.42, "forming_Br2–H3_Å": 1.49, "bonded": "Si to 2 Mo"}}, "at_the_top": {"bonds_to_the_slab_Å": {"Si1–Mo(s)": [2.46, 2.46], "Si1–Si(s)": [2.92]}, "own_bonds_Å": {"Br2–H3": 1.58}, "bader_charge_e": -0.1, "bader_charges_e": {"Si1": 0.1, "Br2": -0.27, "H3": 0.07}, "work_function_eV": {"clean": 4.92, "with_it": 5.01}, "d_band_centre_of_the_bonded_atoms_when_clean_eV": -0.32, "largest_move_of_a_slab_atom_Å": 0.16, "wavenumbers_cm-1": "73i 28 31 89 232 284 423 466 1035", "structure_Å": "Si1 0.00 0.00 1.07; Br2 2.02 -1.87 2.41; H3 2.58 -2.40 1.03; Si(s) 1.52 -1.41 -0.99; Mo(s) 0.73 1.29 -0.89; Mo(s) -1.24 -0.82 -0.89"}}, "run_times": ["a search for a fragment's poses with the learned potential PET-MAD (56 atoms): 103 s on 16 vCPUs (Intel Xeon).", "a search for a step's saddles with the learned potential PET-MAD (57 atoms): 1,030 s on 16 vCPUs (AMD EPYC).", "rev-vdW-DF2 search for a saddle and its ends in our DFT code, with the learned potential PET-MAD choosing the steps, 2 runs (57 atoms): 423 to 549 s each on 16 vCPUs (Intel Xeon).", "rev-vdW-DF2 relaxation of a slab in our DFT code (54 atoms): 20 s on 16 vCPUs (AMD EPYC).", "rev-vdW-DF2 single point on a slab in our DFT code, with a search for lower electronic states, 3 runs (54 to 57 atoms): 14 to 156 s each on 16 vCPUs (AMD EPYC, Intel Xeon).", "r²SCAN+rVV10 single point on a slab in our DFT code, with a search for lower electronic states, 2 runs (54 to 57 atoms): 105 to 133 s each on 16 vCPUs (Intel Xeon).", "optB88-vdW single point on a slab in our DFT code, with a search for lower electronic states, 2 runs (54 to 57 atoms): 19 to 48 s each on 16 vCPUs (AMD EPYC, Intel Xeon).", "RPBE single point on a slab in our DFT code, with a search for lower electronic states, 2 runs (54 to 57 atoms): 16 to 20 s each on 16 vCPUs (AMD EPYC).", "searches for saddles and their ends with a learned potential, and not DFT (57 atoms): 27 s on one shared H100.", "rev-vdW-DF2 force constants of an adsorbate by finite differences in our DFT code (57 atoms): 251 s on 16 vCPUs (Intel Xeon)."]}